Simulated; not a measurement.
{"formula": "TlNiOs2O8", "space_group": "P-3", "property": "band gap", "method": {"name": "HSE06, without phonons or spin–orbit coupling", "program": "dft", "known_error": "In our tests HSE06 and r²SCAN disagreed on which magnets are half-metals, as on Co₂MnSi and Co₂FeSi, and we have no test of one spin's gap against measurement."}, "notes": ["HSE06 exaggerates a metal's splitting of the spins, and can make a half-metal of one that really has no such gap, or no moments.", "The calculation keeps the crystal's symmetry, so it could miss a gap that needs orbitals or charges to order, or atoms to pair.", "Spin–orbit coupling, which is left out, can open a gap in a partly filled 4d or 5d shell.", "An atomic sphere holds only a third to three quarters of a 4d or 5d ion's spin.", "The remaining notes are on the crystal's structure and ground state.", "The magnetic orders were compared without spin–orbit coupling, which is strong on Os, and can change which is lowest.", "r²SCAN+U can choose the wrong magnetic order, or give one to a crystal that really has none."], "caution": "The crystal's structure or ground state is in some doubt; see the notes after the results.", "structure": {"cell": {"a": 5.257, "c": 7.775}, "sites": [["Tl", "1a", 0, 0, 0], ["Ni", "1b", 0, 0, 0.5], ["Os", "2d", "1/3", "2/3", 0.2804], ["O", "2d", "1/3", "2/3", 0.0554], ["O", "6g", 0.033, 0.325, 0.3452]], "relaxed_in": "r²SCAN+U (U = 2.4 eV on Ni)", "starting_structure": "a calculated one from the Alexandria database"}, "values": {"band_gap_eV": 0.0, "gap_of_one_spin_eV": 4.03, "sizes_of_the_largest_moments_within_atomic_spheres_μB": {"Ni": 1.64, "Os": 0.51, "O": 0.12}}, "ground_state": {"method": "r²SCAN+U", "program": "dft", "energy_above_hull_meV_per_atom": 130, "band_gap_eV": 0.0, "band_gap_with_spin_orbit_eV": 0.0, "magnetic_order": "ferrimagnetic"}, "notes_on_the_results": {"notes": ["It is a half-metal in HSE06: the minority spin has a gap of 4.03 eV, with the Fermi level about 2.5 eV above the gap's lower edge.", "In r²SCAN+U it is a half-metal too.", "The remaining notes are on the crystal's structure and ground state.", "The Os ions lie on a symmetry axis and, by a rough count from the net moment, may have their d level partly filled. Uniform strains that split it led to no clearly lower state, but no run started from a Jahn–Teller distortion that alternates from ion to ion. So r²SCAN+U could have missed a gap that needs such a distortion, or an order of the orbitals or charges.", "The ground state's Fermi level lies about 0.2 eV below a gap of about 0.5 eV, with 1 hole between them for every 12 atoms.", "The crystal comes out as a metal with its U, which suits insulators: a U favours moments, and an order of charges or orbitals that would open a gap can be missed."]}, "run_times": {"this_property": ["HSE06 single point with band energies, 2 runs (12 atoms, 81 k-points, bands at 7 k-points, spin-polarised): 76 to 93 s each on 16 vCPUs (Intel Xeon).", "PBEsol+U single point, 4 runs (12 atoms, 18 k-points, spin-polarised): 3 to 9 s each on 4 vCPUs, summing to 22 s.", "PBEsol+U search for the lowest filling of the orbitals (12 atoms, 18 k-points, spin-polarised, light settings): 50 s on 4 vCPUs (Intel Xeon).", "Together these used 50 vCPU-minutes."]}}